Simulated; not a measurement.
{"formula": "Ba2Ca2Bi2S", "space_group": "I4/mmm", "property": "dielectric response", "method": {"name": "r²SCAN perturbation theory for the field, and r²SCAN+rVV10 finite displacements for the vibrations, at 0 K", "program": "dft", "known_error": "In our tests against measurements, in r²SCAN, electronic permittivities of main-group and closed-shell compounds were typically 4% too high (65 crystals), and static ones from 20 to 40 were 16% off (20, mostly measured at room temperature)."}, "notes": ["In our tests on crystals that have gaps under 1.5 eV and no Pb or Bi, the electronic permittivity was up to 40% off.", "The indices and the reflectance, at normal incidence, hold well below the gap and above the vibrations, and the polarisability is by Clausius and Mossotti's relation. A single permittivity is a mean over directions, and the single index and the reflectance follow from the mean electronic permittivity. The principal indices are listed lowest first, and the birefringence is their spread.", "Tensors have x along a and y in the plane of a and b, and a Born tensor is that of the atom at its site's listed position, with a row for each direction of the field.", "The listed frequencies are harmonic, at Γ and transverse, with each degenerate set given once. Stability away from Γ wasn't calculated.", "The remaining notes are on the crystal's structure and ground state.", "The ground state's two gaps alone don't show whether spin–orbit coupling has inverted the bands.", "Without spin–orbit coupling, the gap in r²SCAN+rVV10 of a compound of Pb, Bi or Po can be far wider than the real one, as it is in PbTe and Bi₂Te₃.", "With spin–orbit coupling a gap in r²SCAN+rVV10 is usually too narrow, unless the bands are inverted, so it needn't be nearer the real one than the gap without."], "caution": "Some of these results are doubtful; see the notes after them.", "values": {"static_permittivity": 23.8, "electronic_permittivity": 9.41, "ionic_permittivity": 14.4, "refractive_index": 3.07, "principal_refractive_indices": [2.913, 3.143, 3.143], "birefringence": 0.23, "reflectance_below_the_gap": 0.258, "electronic_polarisability_Å3_per_formula_unit": 44.3, "static_permittivity_tensor": [[27.3, 0, 0], [0, 27.3, 0], [0, 0, 16.8]], "electronic_permittivity_tensor": [[9.88, 0, 0], [0, 9.88, 0], [0, 0, 8.49]], "born_charges_e": [{"site": "Ba", "mean": 2.61, "tensor": [[2.66, 0, 0], [0, 2.66, 0], [0, 0, 2.51]]}, {"site": "Ca", "mean": 2.32, "tensor": [[2.87, 0, 0], [0, 2.13, 0], [0, 0, 1.97]]}, {"site": "Bi", "mean": -3.36, "tensor": [[-3.49, 0, 0], [0, -3.49, 0], [0, 0, -3.09]]}, {"site": "S", "mean": -3.14, "tensor": [[-3.33, 0, 0], [0, -3.33, 0], [0, 0, -2.76]]}], "infrared_active_frequencies_cm-1": [52, 83, 89, 142, 153, 191, 378], "permittivity_that_each_adds": [7.25, 2.0, 2.97, 1.01, 0.17, 0.62, 0.36], "other_optical_frequencies_cm-1": [46, 66, 75, 97, 100], "highest_polar_longitudinal_frequency_cm-1": 389}, "structure": {"cell": {"a": 5.262, "c": 18.176}, "sites": [["Ba", "4e", 0, 0, 0.173], ["Ca", "4c", 0, 0.5, 0], ["Bi", "4e", 0, 0, 0.373], ["S", "2a", 0, 0, 0]], "relaxed_in": "r²SCAN+rVV10", "starting_structure": "a calculated one from the Alexandria database"}, "ground_state": {"method": "r²SCAN+rVV10", "program": "dft", "energy_above_hull_meV_per_atom": 0, "magnetic_order": "none"}, "notes_on_the_results": {"notes": ["Of the 14.4 that the ions add to the mean permittivity, 7.25 comes from the vibration at 52 cm⁻¹ (kinetic energy 65% Ba and 31% Bi), 2.97 from that at 89 cm⁻¹ (75% Ca and 16% Bi) and 2.00 from that at 83 cm⁻¹ (47% Bi and 45% Ba). The polar vibrations' mean frequency, weighted by what each adds and taken over inverse squares, is 65 cm⁻¹.", "The lowest optical vibration's kinetic energy is 78% Bi and 22% Ba, and the highest one's 53% S and 47% Ca.", "Spin–orbit coupling more than halves the gap in r²SCAN+rVV10, so these values, which leave it out, may be far off.", "The structure's symmetry forbids piezoelectricity."]}, "run_times": {"this_property": ["r²SCAN+rVV10 finite-difference Γ-point phonons with their ground state (7 atoms, 147 k-points): 2.6 min on 16 vCPUs (AMD EPYC).", "r²SCAN DFPT permittivity and Born charges with their ground state (7 atoms, 147 k-points, 1,872-point k-mesh for the field's response in a reduced basis): 16 min on 16 vCPUs (AMD EPYC).", "Together these used 5.0 vCPU-hours."]}}